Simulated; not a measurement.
{"formula": "SiSeS", "space_group": "Cmmm", "property": "refractive index and optical absorption", "method": {"name": "r²SCAN+rVV10 by independent particles, moved to HSE06's gap, without excitons, local fields, phonons or spin–orbit coupling", "program": "dft", "known_error": "In our tests on 54 crystals with direct gaps over 1.2 eV, it missed the refractive index measured below the gap by 3% on average, while Abbe numbers were about a quarter too high, and absorption near the edge was often only half the measured."}, "notes": ["Local fields would lower the index and the absorption most for light polarised perpendicular to its chains.", "The onsets share the error of HSE06's gap. In our tests on 150 semiconductors to which it gave 1 to 4 eV, HSE06 missed the measured gap by 0.3 eV on average, and was up to about 1 eV too narrow in ionic ones.", "The remaining notes are on the crystal's structure and ground state.", "The gap in r²SCAN+rVV10 is typically 20 to 30% too narrow, by our tests."], "structure": {"cell": {"a": 9.968, "b": 8.499, "c": 3.508}, "sites": [["Si", "4g", 0.139, 0, 0], ["Se", "4h", 0.2869, 0, 0.5], ["S", "4i", 0, 0.1907, 0]], "relaxed_in": "r²SCAN+rVV10", "starting_structure": "a calculated one from the Alexandria database"}, "values": {"refractive_index_at_long_wavelengths": 2.27, "electronic_permittivity": 5.15, "refractive_index_at_589_nm": 2.36, "refractive_index_at_589_nm_by_polarisation": {"along a": 2.41, "along b": 2.18, "along c": 2.5}, "birefringence_at_long_wavelengths": 0.262, "birefringence_at_589_nm": 0.326, "abbe_number": 18, "onset_of_direct_absorption_at_1_per_μm_eV": 3.4, "onset_above_band_gap_eV": 0.36, "onset_of_direct_absorption_at_10_per_μm_eV": 3.72, "direct_absorption_at_589_nm_per_μm": 0, "efficiency_of_an_ideal_solar_cell_0.5_μm_thick_by_direct_absorption_percent": 1.9}, "ground_state": {"method": "r²SCAN+rVV10", "program": "dft", "energy_above_hull_meV_per_atom": 16, "magnetic_order": "none"}, "notes_on_the_results": {"notes": ["Every transition is moved up by 0.65 eV, which makes the least direct gap 3.07 eV, as in HSE06. The band gap in HSE06 is 3.04 eV, and without phonons nothing is absorbed between the two.", "The transition across r²SCAN+rVV10's least direct gap, at Γ, is forbidden or nearly so: its Kane energy 2|p|²/m is under 0.01 eV. The first transition at that point whose mean Kane energy is 1 eV or more lies 0.28 eV higher.", "Direct absorption that is under 1 per μm, but can still matter in a thick piece, begins at the least direct gap of 3.07 eV.", "Some polarisation reaches 1 per μm at 3.24 eV, and at 4.06 eV all of them do, a spread of 0.82 eV. By axis, it is first reached at 4.06 eV along a, 3.85 eV along b and 3.24 eV along c. In between, the strongest absorption falls back to 0.97 per μm, at 3.32 eV.", "Up to 10 eV, the mean ε₂, smoothed, has peaks of 1.5 at 3.8 eV, 11 at 7.1 eV and 7.9 at 9.4 eV.", "Sunlight (AM1.5G) offers 1.6 mA/cm² above the band gap of 3.04 eV, of which a film 500 nm thick on a mirror, with no reflection at its front, absorbs 0.8. With only the radiative loss of a perfect absorber with that gap, a film's efficiency would be 1.9%."]}, "run_times": {"this_property": ["HSE06 single point with band energies (6 atoms, 64 k-points, bands at 2 k-points): 11 s on 16 vCPUs (AMD EPYC).", "r²SCAN+rVV10 single point with independent-particle optics, 2 runs (6 atoms, 120 k-points): 10 s (1 k-point for the optics, 12 empty bands) and 1.7 min (28 empty bands) on 4 vCPUs (AMD EPYC).", "Together these used 11 vCPU-minutes."]}}